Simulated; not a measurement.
{"property": "hyperfine couplings of a paramagnetic defect, as ESR and ENDOR would see them", "host": "wurtzite GaN", "formula": "GaN", "defect": "Ge on a site of Ga next to a vacancy of Ga", "symbol": "Ge_Ga–v_Ga", "charge": 1, "spin_S": "3/2", "method": "Every coupling is calculated by DFT, and not measured, in the plane-wave PAW program VASP 6.6.1 (a patched build), with the tensors as in Szász, Hornos, Marsman and Gali (Phys. Rev. B 88, 075202). Each is under its method's name: the screened hybrid HSE06; DD-PBE0, an unscreened hybrid with a share of 1/ε∞ = 0.184 of exact exchange (with ε∞ from r²SCAN in our DFT code); the meta-GGA r²SCAN; or the GGA PBEsol. With less exact exchange a trapped carrier tends to spread further. The cell has 156 sites, on r²SCAN's lattice from our DFT code, with the Γ point alone, a cutoff of 405 eV and the PAW files Ga_d_GW, Ge_d_GW and N. The starting structure and the spin came from an earlier search over sites, shapes and spins, in r²SCAN and HSE06 in our DFT code. HSE06 relaxed it at that spin, aiming at forces under 0.05 eV/Å. Each method was then made self-consistent at that one structure and spin, from HSE06's orbitals. To show the one k-point's error, which is probably smaller in the hybrids, PBEsol was also run on a 2×2×2 Monkhorst–Pack mesh. The contact term includes VASP's perturbative term for the core's polarisation at N, which VASP finds with a GGA's potential in every method. It leaves out the frozen core's polarisation at Ga and Ge. No zero-field splitting is given, since this method can't give one for spins on heavier atoms or on separate anions. The calculation is scalar-relativistic, with no spin–orbit coupling, and so has no g shift and no orbital term. It has no vibrations either. Nuclear spins, moments and abundances are from EasySpin's table, after Stone (IAEA INDC(NDS)-0658 and 0650).", "lab_check": "For nuclei other than transition-metal guests' own, the method passed its check against 73 measured couplings of 45 centres: HSE06's median error in a coupling's size was 7%, with 65 within 30%. DD-PBE0's was 7%, r²SCAN's 10% and PBEsol's 19%. HSE06's median error in 16 measured quadrupole couplings' sizes was 8%, and 58 of 71 centres had the point group of their source's model. Signs weren't checked, and many of the measured values were read from abstracts or from others' tables. Another 8 measured centres have no finished calculation.", "known_error": "In tests in HSE06 on a few centres, the largest coupling of the atom with the most spin changed by up to 7% in a cell twice as large (5 centres, in SiC, AlN, Si₃N₄ and HfO₂), by up to 3% with a higher cutoff and finer grids (9 centres), and by under 1% when relaxed further (10). In the first two of those tests, weaker couplings changed by up to 11% and 6%. All of those were at the Γ point. For five more centres in smaller cells of InGaZnO₄, In₂O₃ and ZnO, three of them at a mean-value point, the higher cutoff and finer grids changed none by over 4%. In narrower gaps the spin reaches further, and the errors are larger: for Se⁺ in Si, in PBEsol, 512 sites on a mesh changed the nearest Si's coupling by about 20%, and a weaker one by over a factor of two. Each PAW file was tested on a few small radicals or free ions, against all-electron X2C in PySCF in the same functional, with the coupling's operator by our own code. Each isotope below has VASP's error in a for the worst test with s-like spin, and for the worst with pure p or d spin, whose a comes from polarisation alone, where there was such a test. Those errors are percentages of the all-electron HSE06 value, and a positive one lies on the side away from zero. With p or d spin, much of r²SCAN's and PBEsol's difference from HSE06 in a is this error in the core's treatment, so b and the atoms' spins compare the functionals more fairly. The field gradients weren't tested in that way. Quadrupole couplings of B, Zn, Ga, Ge and In may be somewhat off. Searching 61 defects again, with three times the random moves, found a lower state at 7 of their 183 stable charges (4%).", "definitions": "Couplings are for H = S·A·I, with the state's whole spin S, and include the sign of the isotope's magnetic moment. The isotropic part a is the contact term. The axial part b is half of the dipolar principal value of largest size, so an axial tensor has a + 2b along its axis and a − b across it. At g = 2, 28.0 MHz splits a line by 1 mT. Vzz is the electric field gradient's principal value of largest size, and η is |Vxx − Vyy|/|Vzz|. In the methods other than HSE06, b and Vzz are from the principal values whose axes lie nearest to HSE06's. An atom's spin is the net spin, in electrons, of all the space that is nearer to it than to any other atom, so a vacancy's is shared among its neighbours. The parts by angular momentum are those within its PAW sphere, which misses much of a diffuse orbital and can take in some of a neighbour's. Places are in Å from the defect's middle. They and the axes are in the Cartesian frame of the primitive cell below. A small v is a vacancy.", "notes": ["Another state, with Sz = 1/2, was relaxed too, and in HSE06 lies 0.00 eV above this one, which is too close to tell which is the ground state. That one has opposed spins, and so is a mixture of spin states, whose own energies usually lie further apart."], "structure_in_HSE06": {"in_words": "One Ge lies on a 4-fold site of Ga, with 4 N at 1.81 to 1.90 Å. A 4-fold site of Ga is empty, 3.16 Å from the Ge.", "atoms_as_element_x_y_z_spin": ["Ge -1.58 -0.01 -0.01 0.00", "N -0.14 -0.92 -0.63 0.09", "N -1.61 1.78 -0.61 0.00", "N -3.17 -0.87 -0.61 0.00", "N -1.61 0.01 1.89 0.00", "N 1.59 2.09 -0.71 0.86", "N 1.58 0.02 2.21 0.86", "N 3.39 -1.03 -0.71 0.87"]}, "spin_on_all_atoms_by_element": {"HSE06": {"Ga": -0.03, "Ge": 0.0, "N": 3.04}, "DD-PBE0": {"Ga": -0.03, "Ge": 0.0, "N": 3.03}, "r²SCAN": {"Ga": -0.05, "Ge": 0.0, "N": 3.05}, "PBEsol": {"Ga": 0.01, "Ge": 0.0, "N": 2.99}, "PBEsol on the mesh": {"Ga": 0.01, "Ge": 0.0, "N": 2.98}}, "isotopes": {"⁷³Ge": {"I": "9/2", "γ/2π_MHz/T": -1.49, "Q_barn": -0.19, "natural_abundance_percent": 7.73, "tests_on_radicals": {"with s-like spin": {"all_electron_a_in_HSE06_MHz": -209, "VASP's_error_percent": {"HSE06": -3, "r²SCAN": -4, "PBEsol": 0}}, "with pure p spin": {"all_electron_a_in_HSE06_MHz": -60.2, "VASP's_error_percent": {"HSE06": -12, "r²SCAN": -18, "PBEsol": 1}}, "VASP's_error_in_b_in_HSE06_percent": -1}}, "⁶⁹Ga": {"I": "3/2", "γ/2π_MHz/T": 10.248, "Q_barn": 0.171, "natural_abundance_percent": 60.108, "tests_on_radicals": {"with s-like spin": {"all_electron_a_in_HSE06_MHz": 1783, "VASP's_error_percent": {"HSE06": -1, "r²SCAN": -3, "PBEsol": 0}}, "with pure p spin": {"all_electron_a_in_HSE06_MHz": -310, "VASP's_error_percent": {"HSE06": 22, "r²SCAN": 31, "PBEsol": 5}}, "VASP's_error_in_b_in_HSE06_percent": -2}}, "¹⁴N": {"I": "1", "γ/2π_MHz/T": 3.078, "Q_barn": 0.02044, "natural_abundance_percent": 99.632, "tests_on_radicals": {"with s-like spin": {"all_electron_a_in_HSE06_MHz": 127, "VASP's_error_percent": {"HSE06": 2, "r²SCAN": 13, "PBEsol": 5}}, "with pure p spin": {"all_electron_a_in_HSE06_MHz": 26.2, "VASP's_error_percent": {"HSE06": 6, "r²SCAN": 67, "PBEsol": 22}}, "VASP's_error_in_b_in_HSE06_percent": 3}}}, "about_the_shells": "No symmetry was imposed on the runs. The approximate point group has those of the crystal's operations that keep the nearby atoms within 0.07 Å (0.2 Å in a flexible network, if its bonds match), and the main spins and their couplings within 15%, in HSE06 or on a mesh if one was run. Spins and tensors are averaged over it, since the supercell and its k-point often have less symmetry than the defect. Where they split like nuclei by more than that, the group found is too low. A shell is the nuclei of one element that lie about as far from the defect's middle and whose principal values match within about 5% of the largest, by symmetry or by chance. Its values are their mean, and its place, neighbours and axis are those of one of them. Only the defect's own atoms, those with the most spin and the most strongly coupled are given, and none that lies nearly as close to the defect's image in the next cell. The values are for one frozen structure, whose spin can be gathered on fewer atoms than ESR finds. A real centre that hops or tunnels between like distortions shows their average, and one on another of the host's sites may differ.", "approximate_point_group": "C1", "shells": [{"nucleus": "⁷³Ge", "count": 1, "role": "the defect's own", "place_Å": "-1.58 -0.01 -0.01", "from_the_nearest_atom_with_the_most_spin_Å": 5.13, "neighbours": "4 N at 1.81 to 1.90 Å", "spin_on_each_atom": {"HSE06": -0.001, "DD-PBE0": -0.001, "r²SCAN": -0.002, "PBEsol": 0.0, "PBEsol on the mesh": 0.0}, "spin_in_its_sphere_in_HSE06": {"s": -0.001, "p": -0.001, "d": 0.001}, "isotropic_a_MHz": {"HSE06": 0.83, "DD-PBE0": 0.98, "r²SCAN": 1.37, "PBEsol": 1.69, "PBEsol on the mesh": 1.5}, "axial_b_MHz": {"HSE06": -0.01, "DD-PBE0": -0.02, "r²SCAN": -0.01, "PBEsol": -0.03, "PBEsol on the mesh": -0.03}, "principal_values_in_HSE06_MHz": [0.85, 0.83, 0.8], "quadrupole_coupling_eQVzz/h_MHz": {"HSE06": 31.7, "DD-PBE0": 30.6, "r²SCAN": 29.0, "PBEsol": 26.8, "PBEsol on the mesh": 26.6}, "η_in_HSE06": 0.2}, {"nucleus": "⁶⁹Ga", "count": 1, "place_Å": "-0.04 2.77 0.03", "from_the_nearest_atom_with_the_most_spin_Å": 5.18, "neighbours": "4 N at 1.92 to 1.97 Å", "spin_on_each_atom": {"HSE06": -0.005, "DD-PBE0": -0.004, "r²SCAN": -0.006, "PBEsol": -0.002, "PBEsol on the mesh": -0.002}, "spin_in_its_sphere_in_HSE06": {"s": -0.006, "p": -0.011, "d": 0.01}, "isotropic_a_MHz": {"HSE06": -37.2, "DD-PBE0": -35.7, "r²SCAN": -38.0, "PBEsol": -31.2, "PBEsol on the mesh": -30.6}, "axial_b_MHz": {"HSE06": -0.38, "DD-PBE0": -0.42, "r²SCAN": -0.35, "PBEsol": -0.63, "PBEsol on the mesh": -0.62}, "principal_values_in_HSE06_MHz": [-37.9, -37.1, -36.5], "axis_of_b_in_HSE06": "0.19 0.45 0.87", "quadrupole_coupling_eQVzz/h_MHz": {"HSE06": -9.57, "DD-PBE0": -9.72, "r²SCAN": -9.78, "PBEsol": -10.8, "PBEsol on the mesh": -10.7}, "η_in_HSE06": 0.24}, {"nucleus": "¹⁴N", "count": 2, "place_Å": "1.59 2.09 -0.71", "from_the_nearest_atom_with_the_most_spin_Å": 3.6, "neighbours": "3 Ga at 1.92 to 1.94 Å", "spin_on_each_atom": {"HSE06": 0.859, "DD-PBE0": 0.834, "r²SCAN": 0.815, "PBEsol": 0.69, "PBEsol on the mesh": 0.706}, "spin_in_its_sphere_in_HSE06": {"s": 0.023, "p": 0.544}, "isotropic_a_MHz": {"HSE06": 11.9, "DD-PBE0": 10.8, "r²SCAN": 20.0, "PBEsol": 8.17, "PBEsol on the mesh": 8.32}, "core's_part_of_a_in_HSE06_MHz": -13.2, "axial_b_MHz": {"HSE06": 12.9, "DD-PBE0": 12.6, "r²SCAN": 12.4, "PBEsol": 10.2, "PBEsol on the mesh": 10.5}, "principal_values_in_HSE06_MHz": [37.7, -1.07, -1.03], "axis_of_b_in_HSE06": "0.01 0.95 -0.31", "quadrupole_coupling_eQVzz/h_MHz": {"HSE06": 4.3, "DD-PBE0": 4.11, "r²SCAN": 3.89, "PBEsol": 2.75, "PBEsol on the mesh": 2.93}, "η_in_HSE06": 0.01}, {"nucleus": "¹⁴N", "count": 1, "role": "the one with the most spin in HSE06", "place_Å": "3.39 -1.03 -0.71", "neighbours": "3 Ga at 1.93 to 1.94 Å", "spin_on_each_atom": {"HSE06": 0.87, "DD-PBE0": 0.847, "r²SCAN": 0.83, "PBEsol": 0.704, "PBEsol on the mesh": 0.719}, "spin_in_its_sphere_in_HSE06": {"s": 0.023, "p": 0.548}, "isotropic_a_MHz": {"HSE06": 11.6, "DD-PBE0": 10.6, "r²SCAN": 19.9, "PBEsol": 7.94, "PBEsol on the mesh": 8.12}, "core's_part_of_a_in_HSE06_MHz": -13.3, "axial_b_MHz": {"HSE06": 13.0, "DD-PBE0": 12.8, "r²SCAN": 12.6, "PBEsol": 10.4, "PBEsol on the mesh": 10.7}, "principal_values_in_HSE06_MHz": [37.6, -1.4, -1.36], "axis_of_b_in_HSE06": "0.83 -0.47 -0.31", "quadrupole_coupling_eQVzz/h_MHz": {"HSE06": 4.41, "DD-PBE0": 4.24, "r²SCAN": 4.04, "PBEsol": 2.9, "PBEsol on the mesh": 3.07}, "η_in_HSE06": 0.03}, {"nucleus": "⁶⁹Ga", "count": 1, "place_Å": "4.81 0.05 0.03", "from_the_nearest_atom_with_the_most_spin_Å": 1.93, "neighbours": "4 N at 1.93 to 1.94 Å", "spin_on_each_atom": {"HSE06": -0.004, "DD-PBE0": -0.003, "r²SCAN": -0.005, "PBEsol": -0.001, "PBEsol on the mesh": -0.001}, "spin_in_its_sphere_in_HSE06": {"s": -0.006, "p": -0.011, "d": 0.01}, "isotropic_a_MHz": {"HSE06": -35.2, "DD-PBE0": -33.9, "r²SCAN": -36.4, "PBEsol": -29.9, "PBEsol on the mesh": -30.4}, "axial_b_MHz": {"HSE06": -0.39, "DD-PBE0": -0.47, "r²SCAN": -0.35, "PBEsol": -0.73, "PBEsol on the mesh": -0.73}, "principal_values_in_HSE06_MHz": [-36.0, -34.9, -34.7], "axis_of_b_in_HSE06": "0.06 -0.54 0.84", "quadrupole_coupling_eQVzz/h_MHz": {"HSE06": 9.93, "DD-PBE0": 9.86, "r²SCAN": 9.54, "PBEsol": 9.43, "PBEsol on the mesh": 9.45}, "η_in_HSE06": 0.47}, {"nucleus": "⁶⁹Ga", "count": 3, "place_Å": "3.23 2.79 0.03", "from_the_nearest_atom_with_the_most_spin_Å": 3.89, "neighbours": "4 N at 1.93 to 1.94 Å", "spin_on_each_atom": {"HSE06": -0.004, "DD-PBE0": -0.004, "r²SCAN": -0.006, "PBEsol": -0.001, "PBEsol on the mesh": -0.001}, "spin_in_its_sphere_in_HSE06": {"s": -0.006, "p": -0.011, "d": 0.009}, "isotropic_a_MHz": {"HSE06": -34.1, "DD-PBE0": -32.8, "r²SCAN": -35.3, "PBEsol": -29.3, "PBEsol on the mesh": -29.1}, "axial_b_MHz": {"HSE06": -0.35, "DD-PBE0": -0.42, "r²SCAN": -0.31, "PBEsol": -0.64, "PBEsol on the mesh": -0.65}, "principal_values_in_HSE06_MHz": [-34.8, -34.0, -33.6], "axis_of_b_in_HSE06": "-0.41 0.32 0.85", "quadrupole_coupling_eQVzz/h_MHz": {"HSE06": 11.2, "DD-PBE0": 11.1, "r²SCAN": 10.7, "PBEsol": 10.3, "PBEsol on the mesh": 10.3}, "η_in_HSE06": 0.35}, {"nucleus": "⁶⁹Ga", "count": 1, "place_Å": "-0.04 -0.94 2.59", "from_the_nearest_atom_with_the_most_spin_Å": 4.77, "neighbours": "4 N at 1.92 to 1.97 Å", "spin_on_each_atom": {"HSE06": -0.006, "DD-PBE0": -0.005, "r²SCAN": -0.007, "PBEsol": -0.002, "PBEsol on the mesh": -0.002}, "spin_in_its_sphere_in_HSE06": {"s": -0.006, "p": -0.011, "d": 0.009}, "isotropic_a_MHz": {"HSE06": -34.4, "DD-PBE0": -32.9, "r²SCAN": -35.0, "PBEsol": -29.3, "PBEsol on the mesh": -29.3}, "axial_b_MHz": {"HSE06": 0.27, "DD-PBE0": 0.25, "r²SCAN": 0.35, "PBEsol": 0.45, "PBEsol on the mesh": 0.44}, "principal_values_in_HSE06_MHz": [-34.8, -34.5, -33.8], "axis_of_b_in_HSE06": "0.44 0.12 0.89", "quadrupole_coupling_eQVzz/h_MHz": {"HSE06": -13.3, "DD-PBE0": -13.3, "r²SCAN": -13.1, "PBEsol": -13.4, "PBEsol on the mesh": -13.3}, "η_in_HSE06": 0.34}, {"nucleus": "⁶⁹Ga", "count": 1, "place_Å": "3.17 -0.91 -2.64", "from_the_nearest_atom_with_the_most_spin_Å": 1.94, "neighbours": "4 N at 1.93 to 1.94 Å", "spin_on_each_atom": {"HSE06": -0.003, "DD-PBE0": -0.002, "r²SCAN": -0.004, "PBEsol": 0.001, "PBEsol on the mesh": 0.001}, "spin_in_its_sphere_in_HSE06": {"s": -0.006, "p": -0.011, "d": 0.01}, "isotropic_a_MHz": {"HSE06": -32.8, "DD-PBE0": -31.7, "r²SCAN": -34.7, "PBEsol": -29.3, "PBEsol on the mesh": -29.2}, "axial_b_MHz": {"HSE06": 1.04, "DD-PBE0": 1.04, "r²SCAN": 1.02, "PBEsol": 1.1, "PBEsol on the mesh": 1.1}, "principal_values_in_HSE06_MHz": [-34.3, -33.4, -30.7], "axis_of_b_in_HSE06": "0.72 -0.42 0.56", "quadrupole_coupling_eQVzz/h_MHz": {"HSE06": 10.9, "DD-PBE0": 10.4, "r²SCAN": 9.62, "PBEsol": 7.78, "PBEsol on the mesh": 8.14}, "η_in_HSE06": 0.47}], "agreement_between_methods": {"about": "Each is against HSE06. The overlap is 1 − Σ|s − s′|/Σ(|s| + |s′|) over all atoms, and is 1 where their spins are the same. The counts and the mean are over the shells above that have a principal value of 5 MHz or more in HSE06, and the mean is of the changes' sizes, in the principal value whose axis lies nearest to that of HSE06's largest.", "DD-PBE0": {"overlap_of_the_atoms'_spins": 0.98, "shells_with_the_same_sign_of_a": "7 of 7", "same_strongest_shell": true, "mean_change_in_the_largest_principal_value_percent": 4}, "r²SCAN": {"overlap_of_the_atoms'_spins": 0.95, "shells_with_the_same_sign_of_a": "7 of 7", "same_strongest_shell": false, "mean_change_in_the_largest_principal_value_percent": 8}, "PBEsol": {"overlap_of_the_atoms'_spins": 0.84, "shells_with_the_same_sign_of_a": "7 of 7", "same_strongest_shell": true, "mean_change_in_the_largest_principal_value_percent": 16}}, "host_crystal": {"space_group": "P6_3mc", "primitive_cell_Å": ["3.1839 0.0000 0.0000", "-1.5920 2.7574 0.0000", "0.0000 0.0000 5.1846"], "supercell_matrix": [[3, -1, 1], [-2, -3, 2], [1, -2, -2]], "nearest_image_Å": 12.6}, "run_times": ["a rough start in PBEsol or PBEsol+U, an HSE06 relaxation, and the couplings in HSE06 and then in the three other methods, and in PBEsol on a mesh, in VASP (155 atoms): 7,301 s on 32 vCPUs (AMD EPYC).", "a rough start in PBEsol or PBEsol+U and an HSE06 relaxation of the other state, in VASP (155 atoms): 1,670 s on 32 vCPUs (AMD EPYC)."]}